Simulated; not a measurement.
{"formula": "C24H30CdN4O10S2", "space_group": "C2", "property": "band gap", "method": {"name": "HSE06, without phonons or spin–orbit coupling, but for the values that name the coupling", "program": "dft", "known_error": "In our tests on crystals other than halides to which it gave 4 to 6 eV, HSE06 missed 14 measured band gaps by 0.4 eV on average, nearly always too narrow, and 28 edges of absorption by as much, either way."}, "notes": ["Coordinates of k are in the reciprocal axes of the conventional cell."], "structure": {"cell": {"a": 17.887, "b": 5.261, "c": 16.638, "beta": 122.02}, "sites": [["N", "4c", 0.0606, -0.0006, 0.8832], ["N", "4c", 0.2417, 0.6975, 0.8051], ["H", "4c", -0.0229, 0.8817, 0.5741], ["H", "4c", 0.0209, 0.9647, 0.9088], ["H", "4c", -0.0128, 0.2012, 0.3952], ["H", "4c", 0.0493, 0.4668, 0.3271], ["H", "4c", 0.0759, 0.8528, 0.8556], ["H", "4c", 0.079, 1.1264, 0.5078], ["H", "4c", 0.0957, 0.4555, 0.7786], ["H", "4c", 0.1182, 0.1306, 0.7772], ["H", "4c", 0.1527, 0.5302, 0.2733], ["H", "4c", 0.1778, 0.7671, 0.4598], ["H", "4c", 0.2163, 0.333, 0.5912], ["H", "4c", 0.2346, 0.487, 0.9434], ["H", "4c", 0.2077, 0.3231, 0.1562], ["H", "4c", 0.2415, 0.669, 0.0702], ["H", "4c", 0.2643, 0.8143, 0.2289], ["Cd", "2a", 0, 0.4132, 0], ["C", "4c", 0.045, 0.0786, 0.4324], ["C", "4c", 0.0787, 0.2388, 0.874], ["C", "4c", 0.0996, 0.3253, 0.3437], ["C", "4c", 0.1057, 0.112, 0.397], ["C", "4c", 0.1261, 0.2888, 0.8236], ["C", "4c", 0.1368, 0.8783, 0.113], ["C", "4c", 0.158, 0.3632, 0.3141], ["C", "4c", 0.172, 0.9344, 0.4189], ["C", "4c", 0.2244, 0.3419, 0.8914], ["C", "4c", 0.2247, 0.1861, 0.339], ["C", "4c", 0.2353, 0.9325, 0.1653], ["C", "4c", 0.2317, 0.9694, 0.3905], ["O", "4c", 0.059, 0.4219, 0.9075], ["O", "4c", 0.0828, 0.0572, 0.0883], ["O", "4c", 0.1179, 0.6441, 0.1009], ["O", "4c", 0.1245, 0.5744, 0.6413], ["O", "4c", 0.179, 1.0201, 0.6787], ["S", "4c", 0.1962, 0.7509, 0.6906]], "relaxed_in": "r²SCAN+rVV10", "starting_structure": "a measured one from the Crystallography Open Database"}, "values": {"band_gap_eV": 5.14, "gap_type": "direct", "valence_top_at": "zone-boundary point k = (0.5, 0.5, 0)", "conduction_bottom_at": "zone-boundary point k = (0.5, 0.5, 0)", "least_direct_gap_eV": 5.14, "band_gap_with_spin_orbit_eV": 5.14}, "ground_state": {"method": "r²SCAN+rVV10", "program": "dft", "energy_above_hull_meV_per_atom": 188, "band_gap_eV": 4.3, "magnetic_order": "none"}, "notes_on_the_results": {"notes": ["The valence bands are as high at Γ, to within 0.01 eV.", "Spin–orbit coupling doesn't change the gap in r²SCAN on this structure, and so is taken not to change HSE06's."]}, "run_times": {"this_property": ["HSE06 single point with band energies (71 atoms, 15 k-points, bands at 6 k-points): 56 s on 32 vCPUs (AMD EPYC).", "r²SCAN single point, 2 runs (71 atoms): 17 s (24 k-points) and 39 s (80 k-points) on 16 vCPUs (AMD EPYC).", "r²SCAN single point with band energies, 3 runs (71 atoms, 24 k-points): from 27 s (bands at 15 k-points) to 63 s (bands at 62 k-points) on 16 vCPUs (AMD EPYC), summing to 2.2 min.", "r²SCAN+SOC single point with band energies (71 atoms, 24 k-points, with a search for the band edges over many further k-points): 4.6 min on 16 vCPUs (AMD EPYC).", "Together these used 2.6 vCPU-hours.", "Of these, the runs added for a study of the band edges with spin–orbit coupling (methods run: r²SCAN, r²SCAN+SOC) used 2.1 vCPU-hours.", "A calculation may also rest on runs that weren't added for it."]}}